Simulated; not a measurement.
{"series": "Responses to fields and strains: Al0.75Sc0.25N with 6 X on cation sites and 2 cation vacancies, in a cell of 48 formula units, stress-free", "what_changes": "the element X", "about": "These values are gathered from the members' own records, and the series may have further members that aren't given here. A pair of members is compared in the methods that have both. The methods disagree on it if two put it in opposite orders, each by more than any stated margin, and it's otherwise too close to tell if one is within that margin. Signs are counted likewise. A percentage is null where the mean size is within the margin. Agreement between methods doesn't show that they're right.", "quantities": [{"quantity": "the wurtzite phase's static permittivity along c", "methods_and_checks": ["DFT, for one domain at 0 K, from structures that the learned potential PET-MAD proposed. Each functional has its own relaxations. Against measurements, the static permittivity of stress-free cells in r²SCAN+rVV10 had errors of −35 to +15% (9 values) in AlN and its alloys."], "members": [{"member": "Hf", "r²SCAN+rVV10": 17.15, "r²SCAN": 17.25, "PBEsol": 18.93, "LDA": 18.65, "HSE06": 17.03}, {"member": "Zr", "r²SCAN+rVV10": 17.28, "r²SCAN": 17.44, "PBEsol": 18.9, "LDA": 18.48, "HSE06": 17.23}, {"member": "Ti", "r²SCAN+rVV10": 19.9, "r²SCAN": 19.8, "PBEsol": 23.26, "LDA": 30.2, "HSE06": 19.69}, {"member": "Si", "r²SCAN+rVV10": 13.6, "r²SCAN": 13.72, "PBEsol": 14.5, "LDA": 14.14, "HSE06": 13.47}, {"member": "Ge", "r²SCAN+rVV10": 14.73, "r²SCAN": 15.03, "PBEsol": 15.27, "LDA": 14.66, "HSE06": 14.68}], "agreement": {"margin": 0.05, "all methods": {"on_each_member's_sign": {"agree": 5, "disagree": 0}, "on_each_pair's_order": {"agree": 9, "disagree": 1}}, "r²SCAN against r²SCAN+rVV10": {"on_each_member's_sign": {"agree": 5, "disagree": 0}, "on_each_pair's_order": {"agree": 10, "disagree": 0}, "mean_difference": 0.116, "mean_absolute_difference_as_percent_of_the_mean_size": 0.9, "mean_absolute_difference_in_changes_between_members_as_percent_of_their_mean_size": 5.7}, "PBEsol against r²SCAN+rVV10": {"on_each_member's_sign": {"agree": 5, "disagree": 0}, "on_each_pair's_order": {"agree": 9, "disagree": 0, "too_close_to_tell": 1}, "mean_difference": 1.64, "mean_absolute_difference_as_percent_of_the_mean_size": 9.9, "mean_absolute_difference_in_changes_between_members_as_percent_of_their_mean_size": 43.0}, "LDA against r²SCAN+rVV10": {"on_each_member's_sign": {"agree": 5, "disagree": 0}, "on_each_pair's_order": {"agree": 9, "disagree": 1}, "mean_difference": 2.69, "mean_absolute_difference_as_percent_of_the_mean_size": 16.5, "mean_absolute_difference_in_changes_between_members_as_percent_of_their_mean_size": 143.2}, "HSE06 against r²SCAN+rVV10": {"on_each_member's_sign": {"agree": 5, "disagree": 0}, "on_each_pair's_order": {"agree": 10, "disagree": 0}, "mean_difference": -0.112, "mean_absolute_difference_as_percent_of_the_mean_size": 0.7, "mean_absolute_difference_in_changes_between_members_as_percent_of_their_mean_size": 2.6}}}, {"quantity": "the wurtzite phase's e33, in C/m²", "methods_and_checks": ["DFT, for one domain at 0 K, from structures that the learned potential PET-MAD proposed. Each functional has its own relaxations. Against measurements, the constants e of stress-free cells in r²SCAN+rVV10 had errors of −13 to +24% (14 values) in AlN and its alloys."], "members": [{"member": "Hf", "r²SCAN+rVV10": 3.09, "r²SCAN": 3.02, "PBEsol": 3.43, "LDA": 3.58, "HSE06": 3.12}, {"member": "Zr", "r²SCAN+rVV10": 2.94, "r²SCAN": 2.88, "PBEsol": 3.24, "LDA": 3.36, "HSE06": 3.0}, {"member": "Ti", "r²SCAN+rVV10": 3.77, "r²SCAN": 3.71, "PBEsol": 4.34, "LDA": 5.47, "HSE06": 3.87}, {"member": "Si", "r²SCAN+rVV10": 2.25, "r²SCAN": 2.23, "PBEsol": 2.4, "LDA": 2.46, "HSE06": 2.3}, {"member": "Ge", "r²SCAN+rVV10": 2.14, "r²SCAN": 2.15, "PBEsol": 2.31, "LDA": 2.34, "HSE06": 2.23}], "agreement": {"margin": 0.015, "all methods": {"on_each_member's_sign": {"agree": 5, "disagree": 0}, "on_each_pair's_order": {"agree": 10, "disagree": 0}}, "r²SCAN against r²SCAN+rVV10": {"on_each_member's_sign": {"agree": 5, "disagree": 0}, "on_each_pair's_order": {"agree": 10, "disagree": 0}, "mean_difference": -0.04, "mean_absolute_difference_as_percent_of_the_mean_size": 1.6, "mean_absolute_difference_in_changes_between_members_as_percent_of_their_mean_size": 4.9}, "PBEsol against r²SCAN+rVV10": {"on_each_member's_sign": {"agree": 5, "disagree": 0}, "on_each_pair's_order": {"agree": 10, "disagree": 0}, "mean_difference": 0.306, "mean_absolute_difference_as_percent_of_the_mean_size": 10.8, "mean_absolute_difference_in_changes_between_members_as_percent_of_their_mean_size": 24.6}, "LDA against r²SCAN+rVV10": {"on_each_member's_sign": {"agree": 5, "disagree": 0}, "on_each_pair's_order": {"agree": 10, "disagree": 0}, "mean_difference": 0.604, "mean_absolute_difference_as_percent_of_the_mean_size": 21.3, "mean_absolute_difference_in_changes_between_members_as_percent_of_their_mean_size": 80.0}, "HSE06 against r²SCAN+rVV10": {"on_each_member's_sign": {"agree": 5, "disagree": 0}, "on_each_pair's_order": {"agree": 10, "disagree": 0}, "mean_difference": 0.066, "mean_absolute_difference_as_percent_of_the_mean_size": 2.3, "mean_absolute_difference_in_changes_between_members_as_percent_of_their_mean_size": 4.4}}}, {"quantity": "the wurtzite phase's d33 with its plane clamped, in pm/V", "methods_and_checks": ["DFT, for one domain at 0 K, from structures that the learned potential PET-MAD proposed. Each functional has its own relaxations. Against measurements, the constants d of stress-free cells in r²SCAN+rVV10 had errors of −22 to +28% (9 values) in AlN and its alloys."], "members": [{"member": "Hf", "r²SCAN+rVV10": 15.98, "r²SCAN": 15.6, "PBEsol": 20.75, "LDA": 20.95, "HSE06": 16.44}, {"member": "Zr", "r²SCAN+rVV10": 14.78, "r²SCAN": 14.52, "PBEsol": 18.88, "LDA": 18.79, "HSE06": 15.48}, {"member": "Ti", "note": "Its own record lists a doubt. The wurtzite phase's softest strain has a modulus of 63 GPa in r²SCAN+rVV10, 65 GPa in r²SCAN, 38 GPa in PBEsol, 12 GPa in LDA and 65 GPa in HSE06, so the constants d that involve it are uncertain.", "r²SCAN+rVV10": 24.05, "r²SCAN": 23.83, "PBEsol": 35.22, "LDA": 50.82, "HSE06": 25.91}, {"member": "Si", "r²SCAN+rVV10": 9.0, "r²SCAN": 8.94, "PBEsol": 10.7, "LDA": 10.53, "HSE06": 9.37}, {"member": "Ge", "r²SCAN+rVV10": 8.86, "r²SCAN": 8.91, "PBEsol": 10.77, "LDA": 10.45, "HSE06": 9.36}], "agreement": {"margin": 0.05, "all methods": {"on_each_member's_sign": {"agree": 5, "disagree": 0}, "on_each_pair's_order": {"agree": 9, "disagree": 1}}, "r²SCAN against r²SCAN+rVV10": {"on_each_member's_sign": {"agree": 5, "disagree": 0}, "on_each_pair's_order": {"agree": 9, "disagree": 0, "too_close_to_tell": 1}, "mean_difference": -0.174, "mean_absolute_difference_as_percent_of_the_mean_size": 1.3, "mean_absolute_difference_in_changes_between_members_as_percent_of_their_mean_size": 2.8}, "PBEsol against r²SCAN+rVV10": {"on_each_member's_sign": {"agree": 5, "disagree": 0}, "on_each_pair's_order": {"agree": 9, "disagree": 1}, "mean_difference": 4.73, "mean_absolute_difference_as_percent_of_the_mean_size": 32.5, "mean_absolute_difference_in_changes_between_members_as_percent_of_their_mean_size": 58.4}, "LDA against r²SCAN+rVV10": {"on_each_member's_sign": {"agree": 5, "disagree": 0}, "on_each_pair's_order": {"agree": 10, "disagree": 0}, "mean_difference": 7.77, "mean_absolute_difference_as_percent_of_the_mean_size": 53.5, "mean_absolute_difference_in_changes_between_members_as_percent_of_their_mean_size": 144.2}, "HSE06 against r²SCAN+rVV10": {"on_each_member's_sign": {"agree": 5, "disagree": 0}, "on_each_pair's_order": {"agree": 9, "disagree": 0, "too_close_to_tell": 1}, "mean_difference": 0.778, "mean_absolute_difference_as_percent_of_the_mean_size": 5.4, "mean_absolute_difference_in_changes_between_members_as_percent_of_their_mean_size": 8.6}}}, {"quantity": "the wurtzite phase's thickness coupling kt², in %", "methods_and_checks": ["DFT, for one domain at 0 K, from structures that the learned potential PET-MAD proposed. Each functional has its own relaxations. Against measurements, the coupling of stress-free cells in r²SCAN+rVV10 had errors of −4 to +94% (7 values) in AlN and its alloys."], "members": [{"member": "Hf", "r²SCAN+rVV10": 24.5, "r²SCAN": 23.6, "PBEsol": 29.8, "LDA": 31.2, "HSE06": 25.4}, {"member": "Zr", "r²SCAN+rVV10": 22.1, "r²SCAN": 21.3, "PBEsol": 26.8, "LDA": 27.8, "HSE06": 23.3}, {"member": "Ti", "r²SCAN+rVV10": 34.0, "r²SCAN": 33.5, "PBEsol": 42.6, "LDA": 51.0, "HSE06": 36.5}, {"member": "Si", "r²SCAN+rVV10": 14.4, "r²SCAN": 14.1, "PBEsol": 16.7, "LDA": 17.2, "HSE06": 15.3}, {"member": "Ge", "r²SCAN+rVV10": 12.7, "r²SCAN": 12.6, "PBEsol": 15.5, "LDA": 15.8, "HSE06": 13.9}], "agreement": {"margin": 0.15, "all methods": {"on_each_member's_sign": {"agree": 5, "disagree": 0}, "on_each_pair's_order": {"agree": 10, "disagree": 0}}, "r²SCAN against r²SCAN+rVV10": {"on_each_member's_sign": {"agree": 5, "disagree": 0}, "on_each_pair's_order": {"agree": 10, "disagree": 0}, "mean_difference": -0.52, "mean_absolute_difference_as_percent_of_the_mean_size": 2.4, "mean_absolute_difference_in_changes_between_members_as_percent_of_their_mean_size": 4.0}, "PBEsol against r²SCAN+rVV10": {"on_each_member's_sign": {"agree": 5, "disagree": 0}, "on_each_pair's_order": {"agree": 10, "disagree": 0}, "mean_difference": 4.74, "mean_absolute_difference_as_percent_of_the_mean_size": 22.0, "mean_absolute_difference_in_changes_between_members_as_percent_of_their_mean_size": 28.7}, "LDA against r²SCAN+rVV10": {"on_each_member's_sign": {"agree": 5, "disagree": 0}, "on_each_pair's_order": {"agree": 10, "disagree": 0}, "mean_difference": 7.06, "mean_absolute_difference_as_percent_of_the_mean_size": 32.8, "mean_absolute_difference_in_changes_between_members_as_percent_of_their_mean_size": 60.7}, "HSE06 against r²SCAN+rVV10": {"on_each_member's_sign": {"agree": 5, "disagree": 0}, "on_each_pair's_order": {"agree": 10, "disagree": 0}, "mean_difference": 1.34, "mean_absolute_difference_as_percent_of_the_mean_size": 6.2, "mean_absolute_difference_in_changes_between_members_as_percent_of_their_mean_size": 6.6}}}, {"quantity": "the wurtzite phase's C33, in GPa", "methods_and_checks": ["DFT, for one domain at 0 K, from structures that the learned potential PET-MAD proposed. Each functional has its own relaxations. Against measurements, the stiffness of stress-free cells in r²SCAN+rVV10 had errors of −16 to +14% (19 values) in AlN and its alloys."], "members": [{"member": "Hf", "r²SCAN+rVV10": 194.0, "r²SCAN": 194.0, "PBEsol": 165.0, "LDA": 171.0, "HSE06": 190.0}, {"member": "Zr", "r²SCAN+rVV10": 199.0, "r²SCAN": 198.0, "PBEsol": 172.0, "LDA": 179.0, "HSE06": 194.0}, {"member": "Ti", "r²SCAN+rVV10": 157.0, "r²SCAN": 156.0, "PBEsol": 123.0, "LDA": 108.0, "HSE06": 149.0}, {"member": "Si", "r²SCAN+rVV10": 250.0, "r²SCAN": 249.0, "PBEsol": 224.0, "LDA": 234.0, "HSE06": 246.0}, {"member": "Ge", "r²SCAN+rVV10": 242.0, "r²SCAN": 241.0, "PBEsol": 215.0, "LDA": 224.0, "HSE06": 239.0}], "agreement": {"margin": 1.5, "all methods": {"on_each_member's_sign": {"agree": 5, "disagree": 0}, "on_each_pair's_order": {"agree": 10, "disagree": 0}}, "r²SCAN against r²SCAN+rVV10": {"on_each_member's_sign": {"agree": 5, "disagree": 0}, "on_each_pair's_order": {"agree": 10, "disagree": 0}, "mean_difference": -0.8, "mean_absolute_difference_as_percent_of_the_mean_size": 0.4, "mean_absolute_difference_in_changes_between_members_as_percent_of_their_mean_size": 0.9}, "PBEsol against r²SCAN+rVV10": {"on_each_member's_sign": {"agree": 5, "disagree": 0}, "on_each_pair's_order": {"agree": 10, "disagree": 0}, "mean_difference": -28.6, "mean_absolute_difference_as_percent_of_the_mean_size": 13.7, "mean_absolute_difference_in_changes_between_members_as_percent_of_their_mean_size": 7.7}, "LDA against r²SCAN+rVV10": {"on_each_member's_sign": {"agree": 5, "disagree": 0}, "on_each_pair's_order": {"agree": 10, "disagree": 0}, "mean_difference": -25.2, "mean_absolute_difference_as_percent_of_the_mean_size": 12.1, "mean_absolute_difference_in_changes_between_members_as_percent_of_their_mean_size": 30.3}, "HSE06 against r²SCAN+rVV10": {"on_each_member's_sign": {"agree": 5, "disagree": 0}, "on_each_pair's_order": {"agree": 10, "disagree": 0}, "mean_difference": -4.8, "mean_absolute_difference_as_percent_of_the_mean_size": 2.3, "mean_absolute_difference_in_changes_between_members_as_percent_of_their_mean_size": 4.7}}}]}